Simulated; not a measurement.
{"formula": "V2MnFeIr2Al2", "space_group": "P-4m2", "property": "Mössbauer parameters", "of": {"nucleus": "193Ir"}, "method": {"name": "r²SCAN", "program": "dft", "known_error": "These runs use the DFT code's usual PAW data, as the ground state did."}, "notes": ["The hyperfine field rests on the calculated magnetic order, leaves out its orbital and dipolar parts, which can be as large, and isn't given as a value. It has hardly been tested at this nucleus, and may be several times off.", "Spin–orbit coupling is left out, which can move the gradients at and beside Ir. In our tests it moved some heavy elements' by next to nothing, and Bi's in Bi₂Se₃ by over half.", "The gradients are those of the magnetic state, whose order, uneven filling of the orbitals or slight distortion can give a site a gradient or an asymmetry that the structure's symmetry forbids.", "The remaining notes are on the crystal's structure and ground state.", "r²SCAN puts the magnetic metals Cr, Fe and Co too low in energy beside many of their compounds, so one that has been made can seem unstable, most of all where that element is among its competing phases.", "r²SCAN can give a metal moments that are too large, or that the real one lacks, and can choose the wrong order."], "values": {"sites": {"Ir1": {"isomer_shift_mm_per_s": 1.16, "quadrupole_splitting_mm_per_s": 0.25, "Vzz_1e21_V_per_m2": 1.65, "asymmetry": 0, "Vzz_axis": "along c", "contact_hyperfine_field_T": null}, "Ir2": {"isomer_shift_mm_per_s": 1.2, "quadrupole_splitting_mm_per_s": -0.21, "Vzz_1e21_V_per_m2": -1.39, "asymmetry": 0, "Vzz_axis": "along c", "contact_hyperfine_field_T": null}}, "mean_isomer_shift_mm_per_s": 1.18}, "structure": {"cell": {"a": 4.173, "c": 5.895}, "sites": [["V", "2g", 0, 0.5, 0.2484], ["Mn", "1a", 0, 0, 0], ["Fe", "1c", 0.5, 0.5, 0.5], ["Ir", "1b", 0.5, 0.5, 0], ["Ir", "1d", 0, 0, 0.5], ["Al", "2g", 0, 0.5, 0.7499]], "relaxed_in": "r²SCAN", "starting_structure": "a calculated one from the Open Quantum Materials Database"}, "ground_state": {"method": "r²SCAN", "program": "dft", "energy_above_hull_meV_per_atom": 49, "magnetic_order": "antiferromagnetic"}, "notes_on_the_results": {"notes": ["The parameters are for atoms at rest. Velocities are for the γ ray of 73 keV. The splitting has the sign of eQVzz, for the ground level's tabulated quadrupole moment Q of +751 mb (Stone, IAEA, INDC(NDS)-0833, 2021). A site's number counts its element's sites in the structure's order.", "At Ir1 the calculation gives a contact hyperfine field of size 1.9 T.", "At Ir2 the calculation gives a contact hyperfine field of zero.", "By Löwdin's projections in the DFT code, Ir1's d orbitals hold 8.02 electrons, and dxy + dx²−y² − (dxz + dyz)/2 − dz² is −0.04, with z along the axis of Vzz; Ir2's d orbitals hold 8.05 electrons, and dxy + dx²−y² − (dxz + dyz)/2 − dz² is +0.04, with z along the axis of Vzz. These counts move charge from anions to cations, so they compare only between sites with like neighbours, and to about 0.03 electron. A positive imbalance makes Vzz more positive, but uneven p orbitals, which aren't counted, often outweigh it.", "The isomer shift is against Ir metal, from the density at the nucleus by a straight line that is fitted to the measured shifts of 7 sites. So few sites make the known error itself unsure, and five of them are complex ions, which we calculated in salts of our own choice."]}, "run_times": {"this_property": ["r²SCAN single point with electric field gradients (16 atoms, 896 k-points, spin-polarised): 4.1 min on 4 vCPUs (Intel Xeon).", "r²SCAN single point with electric field gradients on a coarser k-mesh as a check (16 atoms, 432 k-points, spin-polarised): 6.1 min on 4 vCPUs (Intel Xeon).", "r²SCAN single point (16 atoms, 432 k-points, spin-polarised): 75 s on 16 vCPUs (AMD EPYC).", "Together these used 61 vCPU-minutes."]}}